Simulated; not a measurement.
{"formula": "BaCa2Mg", "space_group": "I4/mmm", "property": "orbital make-up of the electronic states", "method": {"name": "r²SCAN, with Löwdin's projections of the states", "program": "our DFT code", "known_error": "In our tests on 61 crystals, our DFT code and VASP agreed within 0.05 eV on a centre and 1 point on a share nine times in ten, but another choice of orbitals often changes a share by 10 to 60% of itself, and typically moves a centre by 0.1 eV, or by 0.3 for an early metal's d and 0.7 for a metal's p."}, "notes": ["Our DFT code projects the states on free atoms' orbitals, made orthogonal by Löwdin's method, and our own script averages over energy, so counts and shares are approximate.", "A shell's centre is the mean energy of the middle 80% of its filled states, over all its element's atoms, and its marks are the means around their 10% and 90% points. Its count includes its share of the bonds, so a formally empty shell has one too.", "Energies are from the Fermi level, and states are counted down to −17 eV. A shell may have gaps between its marks, so its centre is a mean and needn't be a level. Weight in a distant band can pull a mark far out, and the centre too.", "Densities of states are of both spins, and are converged to about 5%, except beside narrow peaks and in dips. Those at the Fermi level are averaged over about 0.1 eV, so beside a steep edge they take in its tail.", "The rest of the states lies in shells that aren't named, such as most elements' outer s, or in no orbital, as between the atoms. Most metals' empty p shells aren't projected on, so their neighbours' counts and shares take in part of that weight.", "The empty d shells of Ba and Ca are projected on for the shares, and not for the counts.", "The d shells of Ba and Ca are wide enough to take in part of the neighbours' states, so their weight at the Fermi level can be too high.", "These states are calculated without spin–orbit coupling, which would split Ba 5p."], "caution": "The crystal's structure or ground state is in some doubt; see the notes after the results.", "values": {"filled_shells": {"Ba 5p": {"electrons_per_atom": 6.0, "centre_eV": -14.07, "lower_mark_eV": -14.1, "upper_mark_eV": -14.0}}, "states_at_the_fermi_level_per_eV_per_atom": 1.11, "mean_states_per_eV_per_atom_in_ranges_from_the_fermi_level": {"−1.5 to 0 eV": 0.75, "−0.3 to 0 eV": 1.16, "0 to 0.3 eV": 1.04, "0 to 1.5 eV": 1.17}, "shares_at_the_fermi_level_percent": {"Ba 5d": 39, "Ca 3d": 30, "the rest": 31}, "states_at_the_fermi_level_per_eV_per_atom_of_its_element": {"Ba 5d": 1.72, "Ca 3d": 0.66}}, "structure": {"cell": {"a": 5.821, "c": 20.084}, "sites": [["Ba", "4e", 0, 0, 0.1445], ["Ca", "4c", 0, 0.5, 0], ["Ca", "4e", 0, 0, 0.3518], ["Mg", "4d", 0, 0.5, 0.25]], "relaxed_in": "r²SCAN", "starting_structure": "a calculated one from the Alexandria database"}, "ground_state": {"method": "r²SCAN", "program": "our DFT code", "energy_above_hull_meV_per_atom": 41, "magnetic_order": "none"}, "notes_on_the_results": {"notes": ["Within 1.5 eV of the Fermi level the density of states, per eV and atom and averaged over about 0.1 eV, is highest (1.47) at +0.95 eV. Within 1.5 eV of the Fermi level it is lowest (0.42) at −1.40 eV.", "The remaining notes are on the crystal's structure and ground state.", "Another structure of this formula, one from Alexandria in space group P4mm, lies 10 meV per atom below the crystal."]}, "run_times": {"this_property": ["Our DFT code, r²SCAN single point with density of states, 2 runs (8 atoms, 7×7×7 k-mesh, 12×12×12 k-mesh for the density of states): 27 to 43 s each on 16 vCPUs (Intel Xeon).", "Of these, the runs added for the analysis of the shells (methods run: r²SCAN) used 11 vCPU-minutes.", "Of these, the runs added for the analysis of the Fermi level (methods run: r²SCAN) used 7.2 vCPU-minutes.", "A calculation may also rest on runs that weren't added for it."]}}